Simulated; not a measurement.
{"formula": "Hf3RuAl3Ge2", "space_group": "P-62m", "property": "plasma frequency and Fermi velocity", "method": {"name": "r²SCAN", "program": "The DFT code and BoltzTraP2 26.3.1", "known_error": "In our tests on 28 metals, its plasma frequencies missed the measured ones by 13% in the median and were mostly too high, most of all in the magnets Fe and FeSn, at 1.7 and 2.6 times the measured."}, "notes": ["BoltzTraP2 interpolated the bands from 126 irreducible k-points. The sums over the Fermi surface are at 300 K, without spin–orbit coupling. The plasma frequency is Drude's, unscreened. All electrons are taken to have one mean free path λ, which isn't calculated. Correlations that make electrons heavier are left out.", "These are the figures of the magnetic order that is given, and can change much with that order."], "caution": "The crystal's structure or ground state is in some doubt; see the notes after the results.", "structure": {"cell": {"a": 6.604, "c": 4.032}, "sites": [["Hf", "3f", 0.4171, 0, 0], ["Ru", "1a", 0, 0, 0], ["Al", "3g", 0.7645, 0, 0.5], ["Ge", "2d", "1/3", "2/3", 0.5]], "relaxed_in": "r²SCAN", "starting_structure": "a calculated one from the Alexandria database"}, "values": {"plasma_frequency_eV": 3.09, "rms_fermi_velocity_1e5_m_per_s": 3.54, "resistivity_times_mean_free_path_1e-16_ohm_m2": 21.5, "lowest_plasma_frequency_eV": 3.03, "highest_plasma_frequency_eV": 3.12, "resistivity_times_mean_free_path_along_best_axis_1e-16_ohm_m2": 17.2, "resistivity_times_mean_free_path_along_worst_axis_1e-16_ohm_m2": 24.5, "spin_polarisation_of_current_percent": -5}, "ground_state": {"method": "r²SCAN", "program": "dft", "energy_above_hull_meV_per_atom": 74, "magnetic_order": "ferromagnetic", "kind_of_order_is_decided_in_this_method": false}, "notes_on_the_results": {"notes": ["The plasma frequency is 3.12 eV in the ab plane and 3.03 along c, with a root mean square of 3.09.", "The resistivity times λ is 24.5 × 10⁻¹⁶ Ω m² in the ab plane and 17.2 along c, with a harmonic mean of 21.5.", "The mean plasma frequency is 2.13 eV for the majority spin and 2.24 eV for the minority spin, which add in squares. In these sums the two spins have 0.27 and 0.22 states per eV and atom, with root-mean-square velocities of 3.31 and 3.81 × 10⁵ m/s. With one relaxation time, the current's spin polarisation is 5%, in favour of the minority spin.", "The remaining notes are on the crystal's structure and ground state.", "The magnetic order is undecided, since the lowest states are too close to rank with confidence. DFT often gives a metal weak moments that the real one lacks, so this one's may not be real."]}, "run_times": {"this_property": ["r²SCAN single point with band energies, 3 runs (9 atoms, 768 k-points, spin-polarised): from 18 s (bands at 126 k-points) to 79 s (bands at 320 k-points) on 16 vCPUs, summing to 1.9 min.", "BoltzTraP2, band interpolation and Boltzmann transport, 2 runs (9 atoms, 8 bands): 5 s (126 irreducible k-points) and 6 s (56 irreducible k-points) on 4 vCPUs (AMD EPYC).", "Together these used 32 vCPU-minutes."]}}